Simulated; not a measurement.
{"formula": "Mg5AuGa2", "space_group": "Pbam", "property": "Mössbauer parameters", "of": {"nucleus": "197Au"}, "method": {"name": "r²SCAN", "program": "dft", "known_error": "Those of linear gold(I) were 11 to 38% too small, and those of square-planar gold(III) up to 1.9 mm/s off, most of all where the measured one is near zero."}, "notes": ["Spin–orbit coupling is left out, which can move the gradients at and beside Au. In our tests it moved some heavy elements' by next to nothing, and Bi's in Bi₂Se₃ by over half.", "Where the asymmetry is near 1, the signs and Vzz's axis say little.", "The line was fitted to shifts from −1.47 to +2.45 mm/s, so one outside that range may be further off."], "values": {"sites": {"Au": {"isomer_shift_mm_per_s": null, "quadrupole_splitting_mm_per_s": 0.89, "Vzz_1e21_V_per_m2": 7.59, "asymmetry": 0.83, "Vzz_axis": "at 89° to its shortest bond (to Mg)"}}}, "structure": {"cell": {"a": 5.956, "b": 11.452, "c": 4.517}, "sites": [["Mg", "2a", 0, 0, 0], ["Mg", "4g", 0.1233, 0.2684, 0], ["Mg", "4h", 0.1669, 0.6022, 0.5], ["Au", "2c", 0, 0.5, 0], ["Ga", "4h", 0.1337, 0.8532, 0.5]], "relaxed_in": "r²SCAN", "starting_structure": "a calculated one from the Alexandria database"}, "ground_state": {"method": "r²SCAN", "program": "dft", "energy_above_hull_meV_per_atom": 48, "magnetic_order": "none"}, "notes_on_the_results": {"notes": ["The parameters are for atoms at rest. Velocities are for the γ ray of 77.3 keV. The splitting has the sign of eQVzz, for the ground level's tabulated quadrupole moment Q of +547 mb (Stone, IAEA, INDC(NDS)-0833, 2021).", "At Au the isomer shift comes out as +5.82 mm/s.", "By Löwdin's projections in the DFT code, Au's d orbitals hold 9.81 electrons, and dxy + dx²−y² − (dxz + dyz)/2 − dz² is 0.00, with z along the axis of Vzz. These counts move charge from anions to cations, so they compare only between sites with like neighbours, and to about 0.03 electron. A positive imbalance makes Vzz more positive, but uneven p orbitals, which aren't counted, often outweigh it.", "The isomer shift is against a source in Pt, from the density at the nucleus by a straight line that is fitted to the measured shifts of 12 sites. It misses those by nearly a fifth of their range, so the shift isn't given as a value."]}, "run_times": {"this_property": ["r²SCAN single point with electric field gradients (16 atoms, 630 k-points): 4.2 min on 4 vCPUs (Intel Xeon).", "r²SCAN single point with electric field gradients on a coarser k-mesh as a check (16 atoms, 288 k-points): 46 s on 4 vCPUs (Intel Xeon).", "r²SCAN single point (16 atoms, 288 k-points): 17 s on 16 vCPUs (AMD EPYC).", "Together these used 24 vCPU-minutes."]}}